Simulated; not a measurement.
{"formula": "LaBiSe3", "space_group": "P2_1/m", "property": "spin–orbit splittings at the band edges", "method": {"name": "r²SCAN with spin–orbit coupling", "program": "dft", "known_error": "In our tests on 11 semiconductors with no atom heavier than tellurium, r²SCAN's split-off energies were typically 5% under the measured ones (in Carrier and Wei, arXiv:cond-mat/0403409), while its gaps are usually too narrow, and its spin splittings have had only one test against measurement (Sakano et al., arXiv:1205.3005)."}, "notes": ["The bands, and so the gap, were made self-consistent with spin–orbit coupling, with no atom moved.", "The crystal has an inversion, which with time reversal keeps every level twofold, so no band's spins are split.", "Coordinates of k are in the reciprocal axes of the conventional cell.", "The remaining notes are on the crystal's structure and ground state.", "Without spin–orbit coupling, the gap in r²SCAN+rVV10 of a compound of Pb, Bi or Po can be far wider than the real one, as it is in PbTe and Bi₂Te₃.", "With spin–orbit coupling a gap in r²SCAN+rVV10 is usually too narrow, so it needn't be nearer the real one than the gap without."], "structure": {"cell": {"a": 8.231, "b": 4.204, "c": 8.463, "beta": 93.28}, "sites": [["La", "2e", 0.1234, 0.25, 0.2831], ["Bi", "2e", 0.6529, 0.25, 0.1642], ["Se", "2e", 0.1173, 0.25, 0.899], ["Se", "2e", 0.611, 0.25, 0.821], ["Se", "2e", 0.8148, 0.25, 0.4718]], "relaxed_in": "r²SCAN+rVV10", "starting_structure": "a calculated one from the Alexandria database"}, "values": {"r²SCAN_gap_without_the_coupling_eV": 1.24, "r²SCAN_gap_with_the_coupling_eV": 0.61, "valence_top_at": "zone-boundary point k = (0.5, 0, 0)", "conduction_bottom_at": "zone-boundary point k = (0.5, 0, 0)", "valence_spin_splitting_meV": 0, "valence_spin_splitting_coefficient_α_eV_Å": 0, "conduction_spin_splitting_meV": 0, "conduction_spin_splitting_coefficient_α_eV_Å": 0}, "ground_state": {"method": "r²SCAN+rVV10", "program": "dft", "energy_above_hull_meV_per_atom": 43, "magnetic_order": "none"}, "notes_on_the_results": {"notes": ["Without the coupling, the conduction edge at the zone-boundary point k = (0.5, 0, 0) has three levels within 872 meV. With it, the second pair of levels there lies 942 meV higher than the first, and the third 1.41 eV higher. The closest fit to one threefold level has a split-off energy of 952 meV. That doesn't count as a value, since levels so far apart may be unrelated, and fit by chance.", "Without the coupling, the valence edge isn't a threefold level that lies clear of the other bands, so it gets no split-off energy.", "The remaining notes are on the crystal's structure and ground state.", "Another structure of this formula, one from Alexandria in space group Pnma, lies 22 meV per atom below the crystal."]}, "run_times": {"this_property": ["r²SCAN single point, 2 runs (10 atoms): 9 s (36 k-points) and 22 s (144 k-points) on 4 vCPUs (AMD EPYC).", "r²SCAN single point with band energies (10 atoms, 36 k-points, bands at 82 k-points): 10 s on 16 vCPUs (AMD EPYC).", "r²SCAN single point with band energies, 2 runs (10 atoms, 36 k-points): 15 s (bands at 20 k-points) and 16 s (bands at 18 k-points) on 4 vCPUs (AMD EPYC).", "r²SCAN+SOC single point with band energies (10 atoms, 36 k-points, with a search for the band edges over many further k-points): 14 s on 16 vCPUs (AMD EPYC).", "Together these used 11 vCPU-minutes."]}}